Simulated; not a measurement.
{"formula": "V2P", "space_group": "P-62m", "property": "plasma frequency and Fermi velocity", "method": {"name": "r²SCAN", "program": "The DFT code and BoltzTraP2 26.3.1", "known_error": "In our tests on 28 metals, its plasma frequencies missed the measured ones by 13% in the median and were mostly too high, most of all in the magnets Fe and FeSn, at 1.7 and 2.6 times the measured."}, "notes": ["BoltzTraP2 interpolated the bands from 405 irreducible k-points. The sums over the Fermi surface are at 300 K, without spin–orbit coupling. The plasma frequency is Drude's, unscreened. All electrons are taken to have one mean free path λ, which isn't calculated. Correlations that make electrons heavier are left out."], "caution": "The crystal's structure or ground state is in some doubt; see the notes after the results.", "structure": {"cell": {"a": 6.382, "c": 3.18}, "sites": [["V", "3f", 0.4037, 0, 0], ["V", "3g", 0.7411, 0, 0.5], ["P", "1a", 0, 0, 0], ["P", "2d", "1/3", "2/3", 0.5]], "relaxed_in": "r²SCAN", "starting_structure": "a calculated one from the Alexandria database"}, "values": {"plasma_frequency_eV": 1.66, "rms_fermi_velocity_1e5_m_per_s": 2.13, "resistivity_times_mean_free_path_1e-16_ohm_m2": 39.1, "lowest_plasma_frequency_eV": 1.31, "highest_plasma_frequency_eV": 2.21, "resistivity_times_mean_free_path_along_best_axis_1e-16_ohm_m2": 21.7, "resistivity_times_mean_free_path_along_worst_axis_1e-16_ohm_m2": 65.4}, "ground_state": {"method": "r²SCAN", "program": "dft", "energy_above_hull_meV_per_atom": 25, "magnetic_order": "none"}, "notes_on_the_results": {"notes": ["The plasma frequency is 1.31 eV in the ab plane and 2.21 along c, with a root mean square of 1.66. On their own k-mesh, these sums have 0.29 states per eV and atom at the Fermi level.", "The resistivity times λ is 65.4 × 10⁻¹⁶ Ω m² in the ab plane and 21.7 along c, with a harmonic mean of 39.1.", "The remaining notes are on the crystal's structure and ground state.", "The crystal lies 25 meV per atom above another structure of this formula, one from the Materials Project in space group Pnma."]}, "run_times": {"this_property": ["r²SCAN single point with band energies, 2 runs (9 atoms, 432 k-points): 30 s (bands at 80 k-points) and 37 s (bands at 176 k-points) on 4 vCPUs (Intel Xeon).", "r²SCAN single point with band energies, 3 runs (9 atoms, 432 k-points): from 11 s to 21 s (both of those: bands at 320 k-points) on 16 vCPUs, summing to 49 s.", "BoltzTraP2, band interpolation and Boltzmann transport, 3 runs (9 atoms, 8 bands): from 4 s (176 irreducible k-points) to 6 s (405 irreducible k-points) on 4 vCPUs (AMD EPYC), summing to 15 s.", "Together these used 19 vCPU-minutes."]}}